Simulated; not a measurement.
{"formula": "La2Ni2Ge2C", "space_group": "C2/m", "property": "plasma frequency and Fermi velocity", "method": {"name": "r²SCAN", "program": "The DFT code and BoltzTraP2 26.3.1", "known_error": "In our tests on 28 metals, its plasma frequencies missed the measured ones by 13% in the median and were mostly too high, most of all in the magnets Fe and FeSn, at 1.7 and 2.6 times the measured."}, "notes": ["BoltzTraP2 interpolated the bands from 1150 irreducible k-points. The sums over the Fermi surface are at 300 K, without spin–orbit coupling. The plasma frequency is Drude's, unscreened. All electrons are taken to have one mean free path λ, which isn't calculated. Correlations that make electrons heavier are left out."], "structure": {"cell": {"a": 11.22, "b": 4.132, "c": 7.122, "beta": 127.67}, "sites": [["La", "4i", 0.4431, 0, 0.1871], ["Ni", "4i", 0.1861, 0, 0.2696], ["Ge", "4i", 0.184, 0, 0.6094], ["C", "2a", 0, 0, 0]], "relaxed_in": "r²SCAN", "starting_structure": "a calculated one from the Alexandria database"}, "values": {"plasma_frequency_eV": 3.24, "rms_fermi_velocity_1e5_m_per_s": 3.44, "resistivity_times_mean_free_path_1e-16_ohm_m2": 18.1, "lowest_plasma_frequency_eV": 2.6, "highest_plasma_frequency_eV": 3.85, "resistivity_times_mean_free_path_along_best_axis_1e-16_ohm_m2": 14.5, "resistivity_times_mean_free_path_along_worst_axis_1e-16_ohm_m2": 26.8}, "ground_state": {"method": "r²SCAN", "program": "dft", "energy_above_hull_meV_per_atom": 62, "magnetic_order": "none"}, "notes_on_the_results": {"notes": ["The plasma frequency is 3.85 eV at 9° from the normal to the bc plane, 3.14 along b and 2.60 at 9° from c, with a root mean square of 3.24. On their own k-mesh, these sums have 0.63 states per eV and atom at the Fermi level.", "The resistivity times λ is 14.5 × 10⁻¹⁶ Ω m² at 16° from the normal to the bc plane, 16.8 along b and 26.8 at 16° from c, with a harmonic mean of 18.1."]}, "run_times": {"this_property": ["r²SCAN single point with band energies, 5 runs (7 atoms, 360 k-points): from 10 s (bands at 320 k-points) to 33 s (bands at 1,150 k-points) on 16 vCPUs, summing to 93 s.", "BoltzTraP2, band interpolation and Boltzmann transport, 3 runs (7 atoms, 5 bands): from 3 s (164 irreducible k-points) to 6 s (1,150 irreducible k-points) on 4 vCPUs (AMD EPYC), summing to 13 s.", "Together these used 26 vCPU-minutes."]}}